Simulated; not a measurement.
{"formula": "Y2NiCoO6", "space_group": "R-3", "property": "electric field gradients and quadrupole couplings", "method": {"name": "r²SCAN+U (U = 2.4 eV on Ni and 2.3 eV on Co)", "program": "our DFT code", "known_error": "In our tests on 74 crystals, none a known magnet or with a U, 83 quadrupole couplings lay typically 10% from the measured ones, but small ones can be far off, and in four salts with nearly degenerate d orbitals Fe's Mössbauer splittings were mostly 1.6 to 3 times too large."}, "notes": ["The gradients are for atoms at rest. Vzz is the tensor's principal value of largest size. A coupling is the size of eQVzz/h, for the isotope's tabulated quadrupole moment Q (Stone, IAEA, INDC(NDS)-0833, 2021).", "The gradient at Ni is less sure than the known error says. In our repeats of gradients over 0.3 × 10²¹ V/m² that passed our other checks, our DFT code's and VASP's sizes differed by over a quarter at 17 of 48 sites of Ni and 12 of 44 of Ir, against 4% of all others.", "The gradients are those of the magnetic state, whose order, uneven filling of the orbitals or slight distortion can give a site a gradient or an asymmetry that the structure's symmetry forbids. Where it makes a site's atoms differ, the largest is given. An NQR line leaves out the hyperfine field of that order, which would split it.", "The remaining notes are on the crystal's structure and ground state.", "In our tests on oxides, the gap in r²SCAN with a U missed measured ones by 0.5 eV on average, and was about as often too wide as too narrow.", "r²SCAN+U can choose the wrong magnetic order, or give one to a crystal that really has none."], "caution": "The crystal's structure or ground state is in some doubt; see the notes after the results.", "values": {"sites": {"Y": {"Vzz_1e21_V_per_m2": 10.7, "asymmetry": 0.0}, "Ni": {"Vzz_1e21_V_per_m2": 0.104, "asymmetry": 0.01, "isotope": "61Ni", "quadrupole_coupling_size_MHz": 0.406, "highest_NQR_line_MHz": 0.203}, "Co": {"Vzz_1e21_V_per_m2": 12.9, "asymmetry": 0.0, "Vzz_axis": "along c", "isotope": "59Co", "quadrupole_coupling_size_MHz": 131, "highest_NQR_line_MHz": 28.1}, "O": {"Vzz_1e21_V_per_m2": 9.13, "asymmetry": 0.27, "isotope": "17O", "quadrupole_coupling_size_MHz": 5.65, "highest_NQR_line_MHz": 1.67}}}, "structure": {"cell": {"a": 5.409, "c": 12.546}, "sites": [["Y", "6c", 0, 0, 0.2544], ["Ni", "3a", 0, 0, 0], ["Co", "3b", 0, 0, 0.5], ["O", "18f", 0.0165, 0.4194, 0.2505]], "relaxed_in": "r²SCAN+U (U = 2.4 eV on Ni and 2.3 eV on Co)", "starting_structure": "a calculated one from the Alexandria database"}, "ground_state": {"method": "r²SCAN+U", "program": "our DFT code", "energy_above_hull_meV_per_atom": 49, "magnetic_order": "ferromagnetic"}, "notes_on_the_results": {"notes": ["By Löwdin's projections, Co's d orbitals hold 7.07 electrons, and dxy + dx²−y² − (dxz + dyz)/2 − dz² is +0.40, with z along the axis of Vzz. These counts move charge from anions to cations, so they compare only between sites with like neighbours, and to about 0.03 electron. A positive imbalance makes Vzz more positive, but uneven p orbitals, which aren't counted, often outweigh it.", "The remaining notes are on the crystal's structure and ground state.", "The crystal's relaxation began in space group P-1 with 10 atoms in the primitive cell, and ended within 0.03 Å of the higher symmetry of space group R-3.", "The crystal lies 49 meV per atom above another structure of this formula, one built by analogy with a form of Sm₂NiCoO₆, in space group P2_1/c.", "The electrons with a U may settle in several states, and this is the lowest that a search found in this cell."]}, "run_times": {"this_property": ["Our DFT code, r²SCAN+U single point with electric field gradients (10 atoms, 392 k-points, spin-polarised): 31 s on 16 vCPUs (AMD EPYC).", "Our DFT code, r²SCAN+U single point (10 atoms, 392 k-points, spin-polarised): 41 s on 16 vCPUs (AMD EPYC).", "Together these used 19 vCPU-minutes."]}}